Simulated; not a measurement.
{"formula": "Fe3Al2Si3O12", "space_group": "Fdd2", "property": "relaxed structure and ground state", "method": {"name": "PBE", "program": "dft", "in_general": "The crystal is relaxed with density functional theory in a plane-wave PAW code, using PBE, a GGA functional, with spin. DFT starts from a learned potential's guess (PET-MAD or PET-OMat) where that lies near the starting structure, and from the starting structure too where the guess goes far. A few collinear magnetic orders are tried wherever a moment survives, and the relaxation keeps the starting symmetry unless such an order lowers it. All this is at 0 K, for perfectly ordered crystals, without zero-point energy, spin–orbit coupling, a Hubbard U or long-range dispersion forces."}, "caution": "Some of these results are doubtful; see the notes after them.", "structure": {"cell": {"a": 11.628, "b": 16.497, "c": 16.421}, "sites": [["Fe", "8a", 0, 0, 0], ["Fe", "8a", 0, 0, 0.4934], ["Fe", "16b", 0.1237, 0.0601, 0.3148], ["Fe", "16b", 0.1247, 0.44, 0.1846], ["Al", "16b", 0.1239, 0.1241, 0.6245], ["Al", "16b", 0.1247, 0.1251, 0.125], ["Si", "16b", 0.0005, 0.2499, 0.7505], ["Si", "16b", 0.1249, 0.061, 0.8137], ["Si", "16b", 0.1246, 0.1888, 0.4362], ["O", "16b", 0.0262, 0.0816, 0.8828], ["O", "16b", 0.0268, 0.4183, 0.6172], ["O", "16b", 0.0286, 0.1179, 0.4137], ["O", "16b", 0.0296, 0.382, 0.0858], ["O", "16b", 0.0727, 0.218, 0.0668], ["O", "16b", 0.0729, 0.2819, 0.4332], ["O", "16b", 0.0795, 0.0639, 0.7184], ["O", "16b", 0.0802, 0.4356, 0.7816], ["O", "16b", 0.089, 0.1765, 0.2263], ["O", "16b", 0.0901, 0.3232, 0.2739], ["O", "16b", 0.0931, 0.2242, 0.6783], ["O", "16b", 0.0934, 0.2745, 0.8225]], "relaxed_in": "PBE", "starting_structure": "a measured one from the Crystallography Open Database", "before_relaxation": {"space_group": "Ia-3d", "cell": {"a": 11.525}, "sites": [["Fe", "24c", 0.125, 0, 0.25], ["Al", "16a", 0, 0, 0], ["Si", "24d", 0.375, 0, 0.25], ["O", "96h", 0.034, 0.049, 0.6528]]}}, "values": {"volume_Å3_per_atom": 9.84, "density_g_per_cm3": 4.2, "formation_energy_eV_per_atom": -2.196, "band_gap_eV": 0.12, "least_direct_gap_eV": 0.12, "magnetic_order": "ferrimagnetic", "net_spin_moment_μB_per_formula_unit": 4.0, "largest_atomic_spin_moment_μB": 3.47}, "measured": ["Measured at 293 K, in space group Ia-3d: a = 11.525 Å (Physics and Chemistry of Minerals 19, 121, 1992; COD 9006109). That crystal was made under high pressure. The relaxed volume is 2.9% larger. The relaxed crystal is less symmetric than the measured one: its cell's shape differs by strains of up to 0.3%, and its atoms are displaced by up to 0.10 Å."], "notes_on_the_results": {"notes": ["Relaxed Fe₃Al₂Si₃O₁₂: space group Fdd2, 80 atoms in the primitive cell, 9.84 Å³ per atom, 4.20 g/cm³", "The crystal began in space group Ia-3d with 80 atoms in the primitive cell, and lost some of that symmetry.", "Neighbours: Fe1, Fe2, Fe3 and Fe4 have 8 O at 2.16 to 2.49 Å. Al1 and Al2 have 6 O at 1.89 to 1.92 Å [AlO₆ octahedron]. Si1, Si2 and Si3 have 4 O at 1.65 to 1.66 Å [SiO₄ tetrahedron, angles 99 to 116°]. O1, O2, O3, O5, O6, O7, O8, O9, O10, O11 and O12 have 1 Si at 1.65 to 1.66 Å, 1 Al at 1.89 to 1.92 Å (Si–O–Al 130 to 134°) and 2 Fe at 2.16 to 2.45 Å. O4 has 1 Si at 1.65 Å, 1 Al at 1.90 Å (Si–O–Al 132°) and 2 Fe at 2.18 and 2.49 Å. The shortest Fe–Si distance is 2.90 Å, Fe–Al 3.19 Å, Al–Si 3.23 Å, Fe–Fe 3.41 Å and Si–Si 3.53 Å.", "Formation energy: −2.196 eV per atom, from ferromagnetic bcc Fe (space group Im-3m), fcc Al (space group Fm-3m), Si (space group Fd-3m) and O₂ molecules.", "Magnetism: ferrimagnetic, with a net moment of 4.00 μB per formula unit (μ₀M = 0.237 T). Spins are parallel out to 3.51 Å, and opposed in all of the Fe2–Fe4 pairs at 3.60 Å and in none of the Fe1–Fe3 pairs at 3.62 Å. The moments within atomic spheres, whose radii are about 0.4 of each atom's shortest bond and so grow with it, are Fe4 −3.41, Fe3 3.42, Fe2 3.40, Fe1 3.47, O8 0.06, O7 −0.06, O11 0.07, O9 0.06, O3 0.07, O2 0.06 μB.", "This is the lowest state found from 22 collinear starts. On the structure to which parallel spins first relaxed, rougher runs with fewer k-points give the states these energies in meV per Fe, by the share of Fe–Fe pairs that are opposed: 2/3 at 3.56 Å, 1/3 at 5.44 Å and 2/3 at 6.50 Å, −10.6; 2/3 at 3.56 Å, 1/3 at 5.44 Å and half at 6.50 Å, −10.2; half at 3.56 Å, half at 5.44 Å and all at 6.50 Å, −10.0; 2/3 at 3.56 Å, 5/12 at 5.44 Å and half at 6.50 Å, −9.3; this order (half at 3.56 Å, half at 5.44 Å and 2/3 at 6.50 Å), −9.0; parallel, 0. With each relaxed and with the full k-points, this state lies 5.6 meV per Fe below parallel spins. The order that is lowest in the list has no final run to set against this one, so the pattern of the opposed spins is in doubt. The list leaves out further states, from −9.1 up.", "Parallel spins gain 14.4 meV per Fe by a distortion that changes the crystal's symmetry, to which an opposed order led, and the comparison allows for that.", "Band gap (PBE): 0.12 eV, direct, at the zone-boundary point k = (0, 1, 0). Both edges belong to the minority spin. The valence bands are as high at the zone-boundary point k = (0, 1, 1), to within 0.01 eV. Here k is in the reciprocal axes of the conventional cell."], "on_the_method": {"caveats": ["The order that is lowest in the list has no final run to set against this one, so the pattern of the opposed spins is in doubt.", "Its ground state is ferrimagnetic by opposed spins, unequal in size or number, on sites that are all alike in the starting structure."]}}, "run_times": {"this_calculation": ["The learned potential PET-OMat, first guess at the structure, which DFT may not use (80 atoms): 12 s on 4 vCPUs (Intel Xeon).", "PBE single point, 30 runs (spin-polarised): from 12 s (80 atoms, 3×3×3 k-mesh) to 3.9 min (80 atoms, 4×4×4 k-mesh) on 16 vCPUs, summing to 43 min.", "PBE single point (80 atoms, 3×3×3 k-mesh, light settings): 27 s on 4 vCPUs (Intel Xeon).", "PBE relaxation, 4 runs (80 atoms, spin-polarised): from 64 s (4×4×4 k-mesh, 6 steps) to 6.0 min (4×4×4 k-mesh, 7 steps) on 16 vCPUs (AMD EPYC), summing to 14 min.", "PBE single point with band energies, 2 runs (80 atoms, 4×4×4 k-mesh, spin-polarised): 3.0 min (bands at 53 k-points) and 4.5 min (bands at 51 k-points) on 16 vCPUs (AMD EPYC).", "Together these used 17 vCPU-hours."]}}